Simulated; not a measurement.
{"material": "amorphous SiO₂/largely crystalline HfO₂ with an oxide layer of 50% Ga and 50% Gd", "family": "dipole layers between amorphous silica and largely crystalline hafnia", "design": {"dopant": "Ga", "codopant": "Gd", "share": 50}, "added_cations_1e14_per_cm2": {"Ga": 3.63, "Gd": 3.63}, "method": "Learned potentials made this structure. NEP89 quenched the two films, and PET-MAD relaxed them, and then, with every mass set to 25 u, melted the middle of the stack at 5000 K, held it at 3200 K for 4.5 ps, cooled it to 1400 K in 9 ps and then to 100 K, and relaxed it. r²SCAN in VASP at 420 eV (PAW, Γ point, dipole correction) then relaxed it for up to 12 steps, towards 0.12 eV/Å. Atoms tagged 0 stayed where the potentials put them, and those tagged 2 moved as one body. A threshold shift is the vacuum step of a blank, which is the same stack with a layer of HfO₂, less this stack's. The learned potential is poor for open 4f shells, so it melted Y in place of Gd, and only the DFT relaxation tells the two apart. There Gd is trivalent, with its 4f electrons held in the core, so their levels are left out of the gap. Our DFT code has no PAW file of Eu, Gd or Yb with 4f in the core, so VASP calculated these cells. The undoped ones are our DFT code's.", "check_against_measurements": "This method missed its check: for six elements, differences between mean shifts were 0.32 V off, where 0.25 was allowed and predicting no change gives 0.44. That supports a large change's direction, and not its size. The other quantities are unchecked. No measured shift was compared for Ga. Measured with Gd alone, in other stacks: about −0.35 V from a cap of unknown dose, though +0.11 V without the gate's silicon overlayer (Caraveo-Frescas et al., Applied Physics Letters, 2012).", "limits": "There is no silicon channel, gate metal or fixed charge, and the layer was put at the interface by hand. The potentials have no explicit long-range electrostatics. PET-MAD's energies favour large dipoles more than r²SCAN's do, so it probably exaggerates differences between layers. The slab's free faces can set its gap. The melt's height is fixed by an assumed volume for each oxide, which the added thickness mostly repeats.", "note": "This is one small glass. Its step scatters from glass to glass by 0.6 to 1.2 V, depending on the layer, so only the mean of many is a prediction. A state's shares are of its weight inside VASP's PAW spheres, and another division would give other shares.", "zero_of_the_shifts": "The blank only adds HfO₂ to HfO₂, which should shift nothing, yet its vacuum step lies 0.26 ± 0.05 V from that of the stack with no layer, for an unknown cause. So the zero of these shifts is unsure by about that much, and those from the blank were mostly more negative than the measured ones. This layer's mean shift is negative from the blank and positive from the stack with no layer, so the calculation doesn't show which way it moves a threshold.", "threshold_shift_of_all_cells_V": {"mean": -0.247, "standard_error": 0.072, "cells": 127, "mean_from_the_stack_with_no_layer": 0.017}, "r2SCAN": {"vacuum_step_hafnia_less_silica_eV": -1.849, "slab_gap_eV": 3.689, "highest_filled_state_shares": {"O": 0.91, "Si": 0.0, "Hf": 0.06, "Gd": 0.02, "Ga": 0.01}, "lowest_empty_state_shares": {"O": 0.31, "Si": 0.0, "Hf": 0.39, "Gd": 0.02, "Ga": 0.27}, "threshold_shift_V": 0.227, "largest_force_left_eV_per_angstrom": 0.074, "dopants": {"Ga": {"effective_coordination_number": 3.83, "oxygen_bond_angstrom": 1.864, "share_of_its_oxygens_on_Si": 0.07, "share_of_its_oxygens_on_Hf": 0.79}, "Gd": {"effective_coordination_number": 5.11, "oxygen_bond_angstrom": 2.272, "share_of_its_oxygens_on_Si": 0.22, "share_of_its_oxygens_on_Hf": 0.72}}, "Si_O_Si_bridges": 45, "oxygens_on_one_Si": 6, "O_O_bonds": 0}, "structure_from_the_learned_potentials": {"cell_angstrom": [10.5, 10.5, 29.0], "elements": "O Si O Si O O O Si Si Si Si O O O O O O O Si O O O O O O O O Si Si O O O Si Si Si Si O O O O O Si O Si Si O O Si O O O Si Si Si O O Si O O O O O O O O O O Si Si O O Si O O O O Hf O Hf O Hf O O O O O O O Hf O O O O Hf O Hf Hf Hf Hf Hf O O O O O O O O Hf Hf O O O O O O O O Hf Hf O O Hf O Hf O O Hf O Hf O Hf O O Hf O Hf O Hf Hf O Hf O O O O O Gd O Ga Gd O Ga O O Gd O Ga O O O O Gd Ga", "tags": "11100011011101111000110011011101001011001111000111100000000100000100000112211211111112122112122122112222121111211122211212222222211211212212112211111111111111111111", "positions_angstrom": [[8.848, 8.177, 12.081], [4.189, 4.938, 12.373], [6.248, 2.918, 9.478], [8.991, 2.382, 6.398], [5.299, 9.043, 7.298], [9.316, 6.219, 5.312], [3.083, 3.696, 12.353], [8.33, 0.888, 11.758], [4.609, 7.704, 7.88], [0.431, 4.758, 10.572], [5.881, 4.389, 10.048], [1.893, 10.436, 10.339], [9.418, 9.768, 7.66], [8.428, 2.089, 12.811], [7.076, 5.435, 9.806], [3.688, 9.05, 11.751], [4.485, 5.012, 9.49], [3.86, 3.095, 8.186], [1.38, 1.75, 6.757], [6.755, 5.609, 5.305], [4.581, 5.123, 13.904], [4.506, 7.782, 9.501], [10.026, 8.776, 5.311], [5.055, 3.831, 6.046], [7.599, 5.393, 13.569], [8.195, 1.392, 10.242], [8.08, 2.36, 7.752], [4.538, 7.787, 11.127], [10.137, 9.07, 11.521], [0.386, 5.906, 11.736], [10.437, 7.407, 7.51], [7.223, 10.255, 12.117], [5.292, 5.45, 5.978], [2.692, 6.386, 6.329], [2.729, 0.991, 9.45], [8.342, 5.941, 8.938], [6.105, 7.941, 11.562], [9.72, 5.344, 9.58], [0.071, 2.704, 6.671], [8.96, 0.892, 5.694], [1.88, 4.577, 9.749], [3.621, 2.116, 12.141], [0.143, 3.333, 11.26], [2.33, 9.941, 11.82], [9.948, 10.167, 6.162], [8.339, 5.241, 7.497], [8.464, 3.611, 5.479], [7.272, 1.741, 8.99], [9.788, 0.143, 11.842], [1.085, 8.98, 12.276], [5.58, 4.35, 11.657], [4.161, 2.634, 6.664], [5.199, 0.071, 7.812], [8.218, 5.172, 5.878], [0.951, 0.298, 6.159], [2.693, 2.35, 5.992], [10.4, 7.28, 5.879], [2.547, 5.174, 7.422], [3.906, 0.121, 8.791], [10.259, 8.723, 9.943], [8.208, 7.57, 8.779], [5.4, 6.366, 7.345], [3.919, 6.022, 5.295], [6.625, 0.3, 8.52], [1.715, 1.569, 8.321], [3.457, 1.98, 10.514], [4.995, 1.237, 6.686], [9.597, 8.398, 8.51], [3.162, 4.442, 8.75], [3.12, 7.67, 7.223], [1.366, 6.71, 5.478], [7.264, 8.667, 12.45], [5.541, 3.472, 15.643], [1.849, 9.759, 23.701], [1.85, 6.261, 23.705], [2.881, 9.345, 16.414], [4.131, 4.682, 19.552], [1.847, 2.759, 23.701], [9.646, 5.877, 13.314], [8.275, 0.963, 18.01], [4.235, 1.003, 19.456], [0.284, 6.23, 19.993], [5.298, 8.242, 17.976], [5.428, 6.322, 20.033], [5.581, 0.834, 18.004], [4.254, 4.511, 21.691], [7.784, 4.131, 18.476], [9.503, 4.517, 21.69], [3.0, 8.01, 23.276], [5.503, 9.798, 20.075], [0.257, 9.64, 20.073], [9.507, 8.009, 21.692], [7.908, 6.547, 16.121], [2.996, 1.01, 23.274], [6.774, 1.012, 21.888], [1.459, 6.023, 18.198], [0.414, 9.759, 22.171], [5.664, 6.261, 22.176], [4.164, 8.088, 19.663], [9.46, 8.008, 19.545], [9.5, 1.016, 21.689], [1.529, 4.511, 21.887], [9.54, 9.763, 23.639], [9.538, 2.764, 23.641], [0.102, 4.503, 17.813], [9.542, 6.261, 23.647], [7.766, 2.135, 15.567], [0.121, 7.621, 17.768], [9.369, 7.981, 16.158], [4.116, 4.829, 15.866], [6.778, 4.512, 21.885], [2.417, 4.18, 18.708], [10.301, 2.718, 19.962], [5.081, 4.773, 17.794], [4.25, 1.011, 21.691], [7.101, 6.261, 23.704], [4.291, 9.762, 23.649], [2.856, 6.426, 16.763], [1.348, 2.823, 17.252], [8.245, 1.012, 23.273], [2.926, 6.559, 19.502], [4.291, 6.258, 23.644], [8.25, 8.01, 23.275], [1.534, 8.01, 21.885], [2.996, 4.509, 23.275], [7.098, 2.763, 23.702], [6.781, 8.009, 21.887], [5.66, 2.762, 22.175], [7.1, 9.76, 23.702], [9.707, 0.786, 19.522], [9.22, 9.854, 15.73], [5.662, 9.76, 22.176], [3.015, 9.721, 19.293], [8.302, 6.362, 19.648], [0.411, 2.761, 22.172], [0.234, 2.029, 15.719], [8.248, 4.512, 23.274], [1.525, 1.01, 21.884], [6.914, 9.862, 18.516], [0.413, 6.262, 22.175], [5.042, 2.825, 19.947], [9.393, 4.574, 19.502], [4.256, 8.017, 21.694], [4.288, 2.76, 23.643], [8.086, 8.336, 17.929], [5.032, 1.963, 12.841], [10.274, 4.277, 14.063], [6.81, 6.268, 18.042], [8.244, 9.786, 19.971], [6.742, 6.625, 14.663], [6.664, 3.162, 13.794], [2.513, 3.674, 15.962], [2.118, 10.312, 17.735], [7.028, 8.3, 13.986], [10.232, 7.2, 14.599], [0.178, 2.472, 13.215], [5.205, 6.766, 15.73], [9.176, 1.109, 16.116], [2.51, 0.904, 12.656], [3.883, 6.407, 11.73], [0.521, 0.729, 17.957], [2.892, 1.576, 18.059], [6.624, 2.695, 17.325], [3.985, 7.93, 16.524]]}, "structure_after_r2SCAN": {"cell_angstrom": [10.5, 10.5, 29.0], "elements": "O Si O Si O O O Si Si Si Si O O O O O O O Si O O O O O O O O Si Si O O O Si Si Si Si O O O O O Si O Si Si O O Si O O O Si Si Si O O Si O O O O O O O O O O Si Si O O Si O O O O Hf O Hf O Hf O O O O O O O Hf O O O O Hf O Hf Hf Hf Hf Hf O O O O O O O O Hf Hf O O O O O O O O Hf Hf O O Hf O Hf O O Hf O Hf O Hf O O Hf O Hf O Hf Hf O Hf O O O O O Gd O Ga Gd O Ga O O Gd O Ga O O O O Gd Ga", "tags": "11100011011101111000110011011101001011001111000111100000000100000100000112211211111112122112122122112222121111211122211212222222211211212212112211111111111111111111", "positions_angstrom": [[8.885, 8.136, 12.081], [4.178, 4.927, 12.372], [6.262, 2.901, 9.506], [8.991, 2.382, 6.398], [5.299, 9.043, 7.298], [9.316, 6.219, 5.312], [3.094, 3.663, 12.354], [8.39, 0.854, 11.731], [4.609, 7.704, 7.88], [0.438, 4.776, 10.564], [5.887, 4.379, 10.056], [1.903, 10.419, 10.34], [9.418, 9.768, 7.66], [8.501, 2.034, 12.809], [7.083, 5.422, 9.81], [3.723, 9.04, 11.741], [4.492, 4.996, 9.493], [3.86, 3.095, 8.186], [1.38, 1.75, 6.757], [6.755, 5.609, 5.305], [4.521, 5.141, 13.909], [4.523, 7.77, 9.5], [10.026, 8.776, 5.311], [5.055, 3.831, 6.046], [7.673, 5.408, 13.556], [8.234, 1.381, 10.228], [8.08, 2.36, 7.752], [4.562, 7.768, 11.122], [10.178, 9.022, 11.511], [0.424, 5.926, 11.732], [10.437, 7.407, 7.51], [7.274, 10.226, 12.076], [5.292, 5.45, 5.978], [2.692, 6.386, 6.329], [2.726, 0.984, 9.446], [8.342, 5.941, 8.938], [6.126, 7.909, 11.574], [9.723, 5.37, 9.591], [0.071, 2.704, 6.671], [8.96, 0.892, 5.694], [1.884, 4.577, 9.751], [3.647, 2.089, 12.135], [0.139, 3.355, 11.257], [2.358, 9.916, 11.812], [9.948, 10.167, 6.162], [8.339, 5.241, 7.497], [8.464, 3.611, 5.479], [7.286, 1.732, 8.992], [9.835, 0.097, 11.8], [1.124, 8.943, 12.272], [5.581, 4.347, 11.67], [4.161, 2.634, 6.664], [5.199, 0.071, 7.812], [8.218, 5.172, 5.878], [0.951, 0.298, 6.159], [2.693, 2.35, 5.992], [10.4, 7.28, 5.879], [2.547, 5.174, 7.422], [3.906, 0.121, 8.791], [10.291, 8.682, 9.933], [8.208, 7.57, 8.779], [5.4, 6.366, 7.345], [3.919, 6.022, 5.295], [6.625, 0.3, 8.52], [1.715, 1.569, 8.321], [3.457, 1.972, 10.513], [4.995, 1.237, 6.686], [9.597, 8.398, 8.51], [3.162, 4.442, 8.75], [3.12, 7.67, 7.223], [1.366, 6.71, 5.478], [7.3, 8.645, 12.436], [5.642, 3.54, 15.62], [1.969, 9.772, 23.685], [1.97, 6.274, 23.69], [2.97, 9.336, 16.451], [4.239, 4.694, 19.554], [1.967, 2.772, 23.686], [9.71, 5.902, 13.32], [8.392, 0.969, 18.024], [4.375, 1.003, 19.462], [0.418, 6.242, 19.99], [5.418, 8.254, 17.965], [5.539, 6.329, 20.039], [5.697, 0.806, 18.01], [4.374, 4.524, 21.676], [7.925, 4.142, 18.48], [9.624, 4.53, 21.675], [3.12, 8.023, 23.261], [5.644, 9.798, 20.076], [0.372, 9.65, 20.068], [9.627, 8.022, 21.676], [8.042, 6.582, 16.103], [3.116, 1.022, 23.258], [6.895, 1.025, 21.873], [1.574, 6.029, 18.202], [0.534, 9.772, 22.156], [5.785, 6.274, 22.16], [4.308, 8.097, 19.659], [9.587, 8.02, 19.538], [9.62, 1.029, 21.673], [1.649, 4.524, 21.871], [9.66, 9.776, 23.624], [9.658, 2.776, 23.626], [0.214, 4.529, 17.823], [9.662, 6.274, 23.632], [7.829, 2.136, 15.563], [0.248, 7.622, 17.769], [9.502, 8.0, 16.167], [4.182, 4.838, 15.863], [6.899, 4.525, 21.87], [2.508, 4.202, 18.76], [10.422, 2.727, 19.952], [5.162, 4.765, 17.804], [4.37, 1.024, 21.676], [7.221, 6.274, 23.689], [4.411, 9.775, 23.634], [2.939, 6.424, 16.741], [1.441, 2.835, 17.313], [8.366, 1.024, 23.258], [3.064, 6.594, 19.45], [4.411, 6.271, 23.629], [8.37, 8.023, 23.26], [1.654, 8.023, 21.87], [3.116, 4.522, 23.26], [7.218, 2.776, 23.687], [6.901, 8.022, 21.872], [5.781, 2.775, 22.16], [7.22, 9.772, 23.686], [9.821, 0.796, 19.524], [9.335, 9.865, 15.742], [5.782, 9.773, 22.161], [3.163, 9.729, 19.317], [8.448, 6.375, 19.65], [0.531, 2.774, 22.157], [0.298, 2.086, 15.795], [8.368, 4.524, 23.259], [1.645, 1.023, 21.869], [7.052, 9.868, 18.516], [0.533, 6.275, 22.16], [5.167, 2.834, 19.94], [9.522, 4.59, 19.504], [4.376, 8.029, 21.679], [4.408, 2.773, 23.628], [8.226, 8.351, 17.932], [5.06, 1.947, 12.83], [10.331, 4.299, 14.062], [6.93, 6.262, 18.029], [8.369, 9.791, 19.97], [6.844, 6.641, 14.669], [6.733, 3.16, 13.752], [2.615, 3.659, 16.032], [2.243, 10.33, 17.774], [7.075, 8.323, 13.985], [10.324, 7.211, 14.602], [0.26, 2.474, 13.22], [5.318, 6.74, 15.754], [9.245, 1.126, 16.13], [2.547, 0.872, 12.659], [3.893, 6.395, 11.717], [0.647, 0.751, 17.99], [3.014, 1.6, 18.118], [6.686, 2.721, 17.338], [4.086, 7.923, 16.519]]}, "run_times": ["melt and quench of 2 cells with the learned potential PET-MAD, 64 runs (164 atoms): 2,057 to 6,006 s each on 4 vCPUs (AMD EPYC, Intel Xeon).", "r²SCAN relaxation in VASP, 128 runs (164 atoms): 803 to 10,857 s each on 16 vCPUs (AMD EPYC, Intel Xeon).", "HSE06 single point in VASP, 4 runs (164 atoms): 1,574 to 2,315 s each on 16 vCPUs (AMD EPYC, Intel Xeon)."]}